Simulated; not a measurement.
{"film": "TiSi2", "face": "C54-TiSi₂(131)", "precursor": "TiF4", "co_reactants": ["Si2Cl6", "H2"], "about": "A calculated cycle of thermal atomic layer deposition (ALD), in growth on one face of the film itself, so it says nothing of nucleation on another material. Its values are calculated, and use a measurement only where they say so. The precursor and the process may never have been tried, and volatility wasn't calculated. * marks an adsorbed species, (g) a gas and (s) a solid. Formulas show which atoms are joined, and no multiple bonds.", "caveat": "In rev-vdW-DF2's tests of this slab with Cl, CO and an adatom, a finer k-mesh than the energies' moved an energy of adsorption by up to 0.01 eV (0.8%), a wider cell (where the site was the same) by 0.008 eV (0.5%), and more held layers by 0.01 eV (0.7%), where the percentages are of those energies' mean size. By rev-vdW-DF2's static energies this ending would take up more Si even at the film's Si-poor limit, so a lone fragment here binds to a face that would probably be partly covered. The film is taken to be this form of the crystal, though it may grow in another, or be amorphous.", "series": ["Thermal ALD on C54-TiSi₂(131) with Si2Cl6 and then H2, in which the metal's precursor changes", "Thermal ALD on C54-TiSi₂(131) from TiF4, in which the co-reactant changes", "Thermal ALD from TiF4 and Si2Cl6 and then H2, in which the film or its face changes"], "conditions": "TiF4 at 10 Pa for 2 s, then Si2Cl6 at 100 Pa for 10 s, then H2 at 100 Pa for 10 s, each followed by 5 s in vacuum.", "method": {"slab": "The slab was cut from the crystal at rev-vdW-DF2's lattice (a = 4.805, b = 8.267, c = 8.541 Å), and is 7.5 Å thick, with its lowest 50% of atoms held and Si and Ti outermost. In rev-vdW-DF2 its surface energy is 10% above that of the lowest face that was tried, (111), at chemical potentials midway between those of the film's equilibria with its two neighbouring solids.", "dft": "Plane-wave PAW DFT in our DFT code. Each adsorbed fragment and each step was calculated alone on a slab about 11 to 14 Å wide. Learned potentials proposed poses and paths, and rev-vdW-DF2 gave the structures and the adsorbates' harmonic vibrations. r²SCAN+rVV10, optB88-vdW and RPBE are single points on those. optB88-vdW is close kin to rev-vdW-DF2, so their agreement shows little. RPBE has no dispersion, and can leave a molecule unbound on those structures, which acts as a false barrier to its landing, so its kinetics means little for bulky precursors.", "network": "The steps were listed by rule: the loss of each ligand, the scissions of small fragments, chosen transfers of H and of ligands, and the ways to volatile products. A step outside that list may be faster. A metal complex or silane that any of our cycles doses is taken only in the pose in which it lands, even where a step makes it on the face. Some have a form that is lower by 0.2 to about 2 eV, so such a step can be far too slow.", "rates": "Harmonic transition-state theory, on the adsorbates' own modes less a saddle's lowest, with those under 50 cm⁻¹ raised to that, and ideal gases with their full entropy. There's no tunnelling, and equivalent paths count once. Diffusion and a molecule's landing in its adsorbed state are assumed to have no barrier. An atom joins or leaves a solid, with no barrier, as a bare adatom. On a flat face a lone one usually lies well above the solid, so the last ligand may leave more easily at a real step or island. A metal atom can also do so with one of the face's O, as at a kink, and in a further run with one halogen. Either can give etching, which may or may not be real. Where DFT's layers of a compound film's own elements, or of Al or Zn, gather into islands, atoms also pass straight between those and the solids, which can speed etching as well as growth, though a step's values are a lone adatom's. Other atoms first have to leave theirs.", "simulation": "Our own mean-field rate equations, with 15 sites a nm² and nothing fitted to measurements, ran from the clean face for up to 100 cycles. Residues can go on building up for thousands, so even a growth that isn't marked as still changing may later fall, or stop. By-products never return, one with a metal, Si or B but no C or H leaves no faster than its vapour pressure in that functional allows (where it isn't also a reactant, and the calculated solids and 100 Pa of O2 can make it up; RPBE's is often many powers of ten above the others', and can give false etching), and the face keeps its structure. In a cycle, residues stay on top and block the face, and a solid that their chemical potentials favour is only noted. The precursor was also run by itself, on the steps that all its cycles on this face share, and once more with its metal's carbides, nitrides, oxides and phosphides free to grow and one atomic layer of the film within reach. Any carbon of its own can also become graphite, with no barrier, in a third such run, and in no other. In those three its own O, and its N except on a nitride, are crowded as its other fragments are. No other solid has a surface of its own, so the model can miss the growth of an oxide that ends a real window. The cycles ended sooner only where they repeated exactly, or were very slow to integrate. Any others are marked as still changing if their deposit varied by over 5% plus 0.005 atoms a nm² in the last 30, unless they swing. A swing's mean can depend on the time steps. The metal and each calculated compound of the film's two elements can grow, with no barrier to nucleation or to mixing, though a bare metal atom reaches a compound only through its pure solid, and one atomic layer of the earlier film can react in each cycle, or in the whole of a reactant's run by itself. Many windows rest on that depth. Si or B that nothing takes up stays adsorbed, so its dose limits itself by assumption. Bare foreign adatoms that are under 1e-20 a site name no solid, unless the face also holds islands of them, or bare carbon chains.", "crowding": "A fragment's binding weakens as in DFT's layers of it, or of one with the same two or more atoms other than H, and steeply beyond the densest, which a small cell can make too sharp for a large ligand. Any other, and NH3, is raised by the layer's spreading pressure times its van der Waals footprint, and if it's volatile by at most its binding. Any attraction in DFT's layers is left out, unless single atoms gather into islands. A gas with a calculated vapour pressure counts as volatile above 1e-4 Pa, a sharp switch that can itself start or stop the growth. Only this cycle's own layers lend their curves, so another cycle on this face may crowd the same fragment differently. A molecule that may lie on top of the layer takes almost no room, so one that evaporates slowly can pile up past a layer. A metal complex's saddle is raised as its reactants are, and any other by the mean of its two sides. There are no hydrogen bonds between unlike species, so NH3 and H2O are hindered too much. In 5678 of our rev-vdW-DF2 calculations of a fragment or a saddle in a layer of another, made after this rule was chosen, the mean rise was 0.52 eV, and 0.80 eV by this rule, whose mean error was 0.50 eV (77% of the rises' mean size). 40% of those layers were of O, CO, Cl or F, and 75% on pure metals. A full layer can jam, since a step's products need their whole size in it, which can give a false lack of growth. Growth can be very sensitive to those sizes: making one residue 7% smaller cut one cycle's a hundredfold, and giving fragments that differ only in H their own sizes, in place of one, moved some onsets by over 200 K, in several functionals alike. The model also assumes that H crowds only H, that bare metal atoms crowd only each other, that a co-reactant's own O, N, halogen, Si, B, Al or Zn species crowd only each other (but for O beside a halide or oxide precursor), and that all the rest crowd each other. In DFT's layers those groups do crowd each other. The assumption stands in for a real layer's defects and for reactions on top of it, so the groups' amounts can add up to more than a real face holds. One further run has a single group."}, "checks_against_measurements": ["This model missed our pass mark against published processes (70% of each outcome right, and temperatures within 50 K, better than guessing their median and 75% in order). So did an earlier version, whose cases guided its changes. It ran at its own doses, on flat faces, and is fitted to no case, but wasn't built blind to any. Growth counted, self-limited or not, at any temperature that the paper tried, unless one foreign solid stayed favoured. The figures are rev-vdW-DF2's. Its new cases are too few for a pass. Of 6 processes that grew the metal, it grew it in 3, but all of those are just old cases with one more dose. In 6 that grew an oxide or a nitride, it grew no metal, but nothing else either. For 7 precursors, its temperatures of decomposition were a mean 219 K from the published ones (42% of the absolute temperature; +162 K with its sign), or 120 K (23%; +40 K) if their carbon can become graphite, against 85 K for guessing their median. Many of the published ones are only upper bounds, and one is disputed. On the old cases, which are no test of the changes, it grew the metal in 19 of the 24 that did (RPBE in 4, and rev-vdW-DF2 in 2 if every adsorbate crowds every other), and wrongly in 3 of the 11 that didn't. It was off by 78 K (16%; +58 K) in 18 lowest reported temperatures of growth, against 47 K for guessing, and by 267 K (50%; +255 K) in 8 of decomposition, or 126 K (24%; +37 K) with graphite, against 86 K. Temperatures outside 50 to 650 °C count as those ends, and without graphite 9 of the 15 precursors didn't decompose below 650 °C. Most of the processes that grew the metal burn the ligands of Ru, Rh or Ir, and none confirms the model's growth from a chloride, or of a silicide or an aluminide.", "The model also missed our pass mark on published processes for Co, Cu, Ni, Pt, W and four nitrides, with no silicide or aluminide among them. They were listed beforehand, but the model was then changed after runs on closely related cycles, and a few weren't calculated. In rev-vdW-DF2 it grew the metal in 13 of 15 that did (7 if every adsorbate crowds every other, and 4 in RPBE), though two of those were only a Cu precursor's own decomposition. The count stayed at 13 until more of nitrogen's steps were added, which made it 14, but that came after these results had been seen, so the gain is no test. It grew the metal in just 2 of 12 more that had been set aside as poorer tests. It grew a conducting nitride in 2 of 10 that did, and only from 450 °C. Of 28 that gave an oxide, another nitride or nothing, it wrongly grew the conductor in 11 (4 with that crowding), and nothing in 14. With O₂ or O₃ as the only co-reactant, all 12 processes of Co, Cu, Ni and W really gave oxides, but it gave the metal in 7. It was off by a mean 122 K (23% of the absolute temperature; +89 K with its sign) in 11 lowest reported temperatures of growth, most of all on the nitrides, against 79 K for guessing their median. In 11 temperatures of decomposition, many only bounds and none on Cu or Ni, it was off by 264 K (51%; +264 K), or 135 K (26%; +84 K) with graphite, against 66 K. Those figures count as 650 °C the 2 that didn't grow below that, and the 7 that didn't decompose (1 with graphite).", "Against the tabulated enthalpies of 26 whole reactions of 12 precursors (halides, carbonyls and RuO₄), for each molecule of precursor, the mean absolute error was 1.57 eV (47% of the mean size) in rev-vdW-DF2, 1.59 (47%) in r²SCAN+rVV10, 1.94 (57%) in optB88-vdW and 1.76 (52%) in RPBE. Every one was too far uphill in every method, so the methods' spread doesn't show this error. VASP repeated three of them in all but RPBE, and was a further 0.05 to 0.36 eV uphill (2% to 13% of the error). In rev-vdW-DF2, 93 differences between them of over 0.3 eV (5.1 on average) were 15% off, and 95% had the right sign. So rev-vdW-DF2 missed our pass mark (0.5 eV and 15%). For 3 that burn two precursors' ligands, the mean absolute error was 5.53 eV (8.9% of the mean size) in rev-vdW-DF2, 4.46 (7.1%) in r²SCAN+rVV10, 5.67 (9.1%) in optB88-vdW and 4.88 (7.8%) in RPBE. So rev-vdW-DF2 missed our pass mark (the same).", "Against 15 barriers of small molecules on Ru, Rh, Ir and NiAl, derived from measurements (three are those of functionals that match molecular beams, one of them RPBE), the mean absolute error was 0.41 eV (46% of the mean size) in rev-vdW-DF2, 0.50 (55%) in r²SCAN+rVV10, 0.35 (39%) in optB88-vdW and 0.16 (18%) in RPBE. On average rev-vdW-DF2 put the 7 from the gas 0.56 eV (77%) too low, the 5 splittings on the surface 0.29 eV (31%) too low and the 3 recombinations 0.28 eV (22%) too high. In rev-vdW-DF2, 29 differences between them of over 0.2 eV (0.87 on average) were 58% off, and 86% had the right sign. So rev-vdW-DF2 missed our pass mark (0.2 eV and 25%, with differences under 50% off and 85% right in sign). RPBE met it. Trends between faces are barely tested. No measured case had a halogen, a precursor or a large ligand, or was on Mo or a silicide.", "Against 9 binding energies of H, O and small molecules on Ru, Rh and Ir, derived from measurements, the mean absolute error was 0.33 eV (29% of the mean size) in rev-vdW-DF2, 0.49 (43%) in r²SCAN+rVV10, 0.33 (29%) in optB88-vdW and 0.29 (25%) in RPBE. In rev-vdW-DF2, all of them were too strong. RPBE's error is mostly that of NH₃ and two alkanes, which it binds too weakly or not at all. In rev-vdW-DF2, 7 differences between them of over 0.2 eV (0.61 on average) were 25% off, and 100% had the right sign. So rev-vdW-DF2 missed our pass mark (0.2 eV and 25%, with differences under 50% off and 85% right in sign). Trends between faces are barely tested. No measured case had a halogen, a precursor or a large ligand, or was on Mo or a compound."], "this_network": {"fragments": 50, "steps": {"with a saddle": 59, "with no saddle on their lowest proposed path": 4, "with an estimated top": 4, "dropped, since a fragment of theirs falls apart by itself": 3, "left out for want of a value": 2}, "layers": 9, "left_out": ["SiCl2SiCl3* → SiCl3* + SiCl2*", "SiCl* + H* → HCl* + Si*"]}, "how_steps_are_given": "Each functional's list is the reaction energy and the barrier (electronic, in eV), and log10 of the rate constant per second at 200, 300 and 400 °C. All are for the bare face, and count from reactants that lie apart, so crowding changes them. A rate is the constant times each reactant's coverage, and a landing's is for one site at its dose's pressure. The bonds and the prefactor are rev-vdW-DF2's, and the prefactor goes with the electronic barrier at 300 °C. The lists of fastest steps rank only scissions, chosen transfers and desorption, and not additions or most other reverse steps, which may be faster.", "cycle": {"simulation": "rev-vdW-DF2's at 400 °C", "outcome": "no growth of TiSi2", "route": "A closed route for one unit of film, which doesn't run at any useful rate. It's pieced together from the commonest steps in any of that simulation's cycles, with a preference for taking up a co-reactant and for ordinary by-products.", "net": {"reaction": "TiF4(g) + Si2Cl6(g) + 5 H2(g) → TiSi2(s) + 6 HCl(g) + 4 HF(g)", "electronic energy, and free energy at 200, 300 and 400 °C with each gas at 1 bar, in eV": {"rev-vdW-DF2": [8.37, 6.46, 6.02, 5.58], "r²SCAN+rVV10": [8.83, 6.92, 6.47, 6.03], "optB88-vdW": [9.2, 7.3, 6.85, 6.41], "RPBE": [8.13, 6.23, 5.78, 5.34]}, "agreement": "The functionals agree on the sign at 300 °C, where they differ by up to 1.07 eV, or 17% of its mean size.", "by_other_methods": {"about": "Enthalpy at 298 K, partly from measurement. The gases and the solid's free atoms are in each method, in Gaussians, with rev-vdW-DF2's vibrations. The atoms condense by their elements' measured enthalpies of sublimation (CRC Handbook, 2000), and a compound forms from its elements in rev-vdW-DF2. It has no spin–orbit coupling, whose lowering of a heavy atom would put deposition further downhill. No rate or simulation uses it. Against the tabulated enthalpies of 12 reductions of gaseous halides and oxides by H₂, the mean absolute error was 0.46 eV (20% of the mean size) in ωB97M-V, 0.55 (23%) in ωB97M(2) and 0.35 (15%) in CCSD(T). So ωB97M-V missed our pass mark (0.5 eV and 15%). On the 26 reactions by which the slabs' methods were checked, the mean absolute error was 0.72 eV (21% of the mean size) in ωB97M-V, 0.85 (25%) in ωB97M(2) and 0.32 (9.4%) in CCSD(T). On the 3 that burn ligands, the mean absolute error was 1.68 eV (2.7% of the mean size) in ωB97M-V, 1.68 (2.7%) in ωB97M(2) and 0.32 (2.1%) in CCSD(T) (on the 1 that gave a value). No scored case had Rh or Ir.", "enthalpy_at_25_°C_eV": {"CCSD(T)": 7.4, "ωB97M-V": 7.55, "ωB97M(2)": 7.62}}}, "doses": [{"dose": "TiF4", "sum": "TiF4(g) + TiF2* → 2 TiF3*", "steps": [{"step": "TiF4(g) → TiF4*", "rev-vdW-DF2": [-2.57, 0.0, 3.9, 3.8, 3.8], "r²SCAN+rVV10": [-2.91, 0.0, 3.9, 3.8, 3.8], "optB88-vdW": [-2.68, 0.0, 3.9, 3.8, 3.8], "RPBE": [-1.59, 0.0, 3.9, 3.8, 3.8]}, {"step": "TiF4* → TiF3* + F*", "rev-vdW-DF2": [-0.86, 0.3, 9.7, 10.3, 10.6], "r²SCAN+rVV10": [-0.86, 0.36, 9.1, 9.8, 10.2], "optB88-vdW": [-0.87, 0.31, 9.6, 10.2, 10.6], "RPBE": [-0.91, 0.21, 10.7, 11.1, 11.3], "bonds_at_the_saddle": "Ti–F 3.04 Å", "log10_prefactor": 12.9}, {"step": "TiF2* + F* → TiF3*", "rev-vdW-DF2": [0.05, 1.09, 1.2, 3.3, 4.7], "r²SCAN+rVV10": [-0.02, 1.14, 0.7, 2.8, 4.3], "optB88-vdW": [0.06, 1.09, 1.2, 3.3, 4.7], "RPBE": [-0.02, 1.02, 2.0, 3.9, 5.2], "bonds_at_the_saddle": "Ti–F 3.78 Å", "log10_prefactor": 12.9}]}, {"dose": "Si2Cl6", "sum": "Ti5Si4(s) + Si2Cl6(g) → 3 TiSi2(s) + 2 TiCl3*", "steps": [{"step": "Si2Cl6(g) → Si2Cl6*", "rev-vdW-DF2": [-1.16, 0.0, 4.7, 4.7, 4.6], "r²SCAN+rVV10": [-1.21, 0.0, 4.7, 4.7, 4.6], "optB88-vdW": [-1.3, 0.0, 4.7, 4.7, 4.6], "RPBE": [0.22, 0.22, -2.4, -1.8, -1.3]}, {"step": "Si2Cl6* → 2 SiCl3*", "note": "Its top isn't a converged saddle, but is held where a learned potential's was.", "rev-vdW-DF2": [-3.04, 8.8, 9.5, 10.0], "r²SCAN+rVV10": [-2.84, 0.52, 7.4, 8.3, 9.0], "optB88-vdW": [-2.87, 0.44, 8.2, 9.0, 9.6], "RPBE": [-2.45, 0.77, 4.7, 6.1, 7.1], "log10_prefactor": 12.9}, {"step": "SiCl3* → SiCl2* + Cl*", "times": "2", "rev-vdW-DF2": [-1.16, 0.05, 12.2, 12.3, 12.4], "r²SCAN+rVV10": [-1.36, 0.1, 11.7, 11.9, 12.1], "optB88-vdW": [-1.16, 0.04, 12.3, 12.4, 12.5], "RPBE": [-1.16, 0.07, 12.0, 12.2, 12.3], "bonds_at_the_saddle": "Si–Cl 2.76 Å", "log10_prefactor": 12.8}, {"step": "SiCl2* → SiCl* + Cl*", "times": "2", "rev-vdW-DF2": [-0.21, 0.01, 12.2, 12.3, 12.3], "r²SCAN+rVV10": [-0.21, 0.02, 12.1, 12.2, 12.2], "optB88-vdW": [-0.27, 0.01, 12.3, 12.3, 12.4], "RPBE": [-0.42, 0.01, 12.3, 12.3, 12.3], "bonds_at_the_saddle": "Si–Cl 2.56 Å", "log10_prefactor": 12.4}, {"step": "1/4 Ti5Si4(s) → 5/4 Ti(s) + Si*", "times": "8/5", "reaction_energy_eV": {"rev-vdW-DF2": 1.17, "r²SCAN+rVV10": 1.29, "optB88-vdW": 1.13, "RPBE": 1.13}}, {"step": "SiCl* → Cl* + Si*", "times": "2", "rev-vdW-DF2": [-1.02, 0.01, 12.1, 12.1, 12.1], "r²SCAN+rVV10": [-0.97, 0.02, 12.0, 12.0, 12.0], "optB88-vdW": [-1.07, 0.01, 12.1, 12.1, 12.1], "RPBE": [-0.91, 0.02, 12.0, 12.0, 12.1], "bonds_at_the_saddle": "Si–Cl 2.11 Å", "log10_prefactor": 12.2}, {"step": "1/6 Ti5Si4(s) + Si* → 5/6 TiSi2(s)", "times": "18/5", "reaction_energy_eV": {"rev-vdW-DF2": 0.44, "r²SCAN+rVV10": 0.5, "optB88-vdW": 0.53, "RPBE": 0.46}}, {"step": "Ti(s) → Ti*", "times": "2", "reaction_energy_eV": {"rev-vdW-DF2": 0.28, "r²SCAN+rVV10": 0.21, "optB88-vdW": 0.27, "RPBE": 0.27}}, {"step": "Ti* + Cl* → TiCl*", "times": "2", "rev-vdW-DF2": [-0.63, 0.19, 10.1, 10.5, 10.7], "r²SCAN+rVV10": [-0.68, 0.2, 10.1, 10.4, 10.7], "optB88-vdW": [-0.6, 0.21, 10.0, 10.3, 10.6], "RPBE": [-0.62, 0.24, 9.6, 10.0, 10.3], "bonds_at_the_saddle": "Ti–Cl 5.00 Å", "log10_prefactor": 12.2}, {"step": "TiCl* + Cl* → TiCl2*", "times": "2", "rev-vdW-DF2": [-0.85, 0.3, 9.0, 9.6, 10.0], "r²SCAN+rVV10": [-0.92, 0.35, 8.5, 9.2, 9.6], "optB88-vdW": [-0.84, 0.33, 8.7, 9.3, 9.8], "RPBE": [-0.79, 0.4, 8.0, 8.7, 9.2], "bonds_at_the_saddle": "Ti–Cl 3.40 Å", "log10_prefactor": 12.2}, {"step": "TiCl2* + Cl* → TiCl3*", "times": "2", "rev-vdW-DF2": [0.17, 0.89, 2.9, 4.5, 5.7], "r²SCAN+rVV10": [0.11, 0.93, 2.4, 4.1, 5.4], "optB88-vdW": [0.17, 0.94, 2.3, 4.0, 5.3], "RPBE": [0.16, 1.04, 1.3, 3.2, 4.6], "bonds_at_the_saddle": "Ti–Cl 3.29 Å", "log10_prefactor": 12.3}]}, {"dose": "H2", "sum": "2 TiSi2(s) + 2 TiCl3* + 2 TiF3* + 5 H2(g) → Ti5Si4(s) + TiF2* + 6 HCl(g) + 4 HF(g)", "steps": [{"step": "TiCl3* → TiCl2* + Cl*", "times": "2", "rev-vdW-DF2": [-0.17, 0.72, 4.7, 6.1, 7.0], "r²SCAN+rVV10": [-0.11, 0.82, 3.7, 5.2, 6.3], "optB88-vdW": [-0.17, 0.77, 4.2, 5.6, 6.6], "RPBE": [-0.16, 0.88, 3.0, 4.7, 5.8], "bonds_at_the_saddle": "Ti–Cl 3.29 Å", "log10_prefactor": 12.4}, {"step": "TiF3* → TiF2* + F*", "times": "2", "rev-vdW-DF2": [-0.05, 1.04, 1.6, 3.5, 4.9], "r²SCAN+rVV10": [0.02, 1.16, 0.3, 2.5, 4.0], "optB88-vdW": [-0.06, 1.03, 1.7, 3.6, 5.0], "RPBE": [0.02, 1.04, 1.6, 3.6, 4.9], "bonds_at_the_saddle": "Ti–F 3.78 Å", "log10_prefactor": 12.7}, {"step": "TiCl2* → TiCl* + Cl*", "times": "2", "rev-vdW-DF2": [0.85, 1.15, 0.5, 2.7, 4.2], "r²SCAN+rVV10": [0.92, 1.27, -0.7, 1.6, 3.3], "optB88-vdW": [0.84, 1.16, 0.4, 2.6, 4.1], "RPBE": [0.79, 1.19, 0.1, 2.3, 3.9], "bonds_at_the_saddle": "Ti–Cl 3.40 Å", "log10_prefactor": 12.8}, {"step": "TiF2* → TiF* + F*", "rev-vdW-DF2": [0.96, 1.18, 0.2, 2.4, 3.9], "r²SCAN+rVV10": [0.97, 1.09, 1.1, 3.2, 4.6], "optB88-vdW": [0.93, 1.11, 0.9, 3.0, 4.4], "RPBE": [0.85, 1.21, -0.1, 2.1, 3.7], "bonds_at_the_saddle": "Ti–F 3.19 Å", "log10_prefactor": 12.8}, {"step": "H2(g) → H2*", "times": "5", "rev-vdW-DF2": [0.0, 5.8, 5.7, 5.7], "r²SCAN+rVV10": [-0.43, 0.0, 5.8, 5.7, 5.7], "optB88-vdW": [-0.38, 0.0, 5.8, 5.7, 5.7], "RPBE": [-0.17, 0.0, 5.8, 5.7, 5.7]}, {"step": "TiCl* → Ti* + Cl*", "times": "2", "rev-vdW-DF2": [0.63, 0.82, 3.6, 5.2, 6.2], "r²SCAN+rVV10": [0.68, 0.88, 3.0, 4.7, 5.8], "optB88-vdW": [0.6, 0.81, 3.7, 5.2, 6.3], "RPBE": [0.62, 0.87, 3.2, 4.8, 5.9], "bonds_at_the_saddle": "Ti–Cl 5.00 Å", "log10_prefactor": 12.4}, {"step": "TiF* → Ti* + F*", "rev-vdW-DF2": [0.51, -0.1, 2.2, 3.9], "r²SCAN+rVV10": [0.65, 1.37, -1.5, 1.1, 2.9], "optB88-vdW": [0.52, 1.22, 0.2, 2.5, 4.0], "RPBE": [0.49, 1.16, 0.8, 2.9, 4.5], "bonds_at_the_saddle": "Ti–F 3.61 Å", "log10_prefactor": 13.2}, {"step": "H2* → 2 H*", "times": "5", "rev-vdW-DF2": [-0.09, 0.43, 8.0, 8.7, 9.1], "r²SCAN+rVV10": [-0.08, 0.42, 8.2, 8.8, 9.2], "optB88-vdW": [-0.07, 0.51, 7.2, 8.0, 8.5], "RPBE": [-0.02, 0.48, 7.6, 8.3, 8.8], "bonds_at_the_saddle": "H–H 1.12 Å", "log10_prefactor": 12.5}, {"step": "Cl* + H* → HCl(g)", "times": "6", "note": "No minimum was found for HCl*, whose pieces stand for it.", "rev-vdW-DF2": [2.25, 2.25, -8.7, -4.5, -1.7], "r²SCAN+rVV10": [2.33, 2.33, -9.5, -5.2, -2.3], "optB88-vdW": [2.33, 2.33, -9.5, -5.2, -2.2], "RPBE": [1.76, 1.76, -3.4, -0.2, 2.0], "log10_prefactor": 15.3}, {"step": "F* + H* → HF*", "times": "4", "rev-vdW-DF2": [1.43, 1.43, -2.3, 0.4, 2.3], "r²SCAN+rVV10": [1.42, 1.43, -2.3, 0.4, 2.3], "optB88-vdW": [1.51, 1.51, -3.2, -0.3, 1.7], "RPBE": [1.37, 1.38, -1.7, 0.8, 2.6], "bonds_at_the_saddle": "F–H 1.09 Å", "log10_prefactor": 13.0}, {"step": "HF* → HF(g)", "times": "4", "rev-vdW-DF2": [0.81, 0.81, 6.4, 7.9, 8.9], "r²SCAN+rVV10": [0.9, 0.9, 5.3, 7.0, 8.2], "optB88-vdW": [0.82, 0.82, 6.2, 7.8, 8.8], "RPBE": [0.5, 0.5, 9.6, 10.5, 11.1], "log10_prefactor": 14.9}, {"step": "Ti* → Ti(s)", "times": "3", "reaction_energy_eV": {"rev-vdW-DF2": -0.28, "r²SCAN+rVV10": -0.21, "optB88-vdW": -0.27, "RPBE": -0.27}}, {"step": "5/6 TiSi2(s) → 1/6 Ti5Si4(s) + Si*", "times": "12/5", "reaction_energy_eV": {"rev-vdW-DF2": -0.44, "r²SCAN+rVV10": -0.5, "optB88-vdW": -0.53, "RPBE": -0.46}}, {"step": "5/4 Ti(s) + Si* → 1/4 Ti5Si4(s)", "times": "12/5", "reaction_energy_eV": {"rev-vdW-DF2": -1.17, "r²SCAN+rVV10": -1.29, "optB88-vdW": -1.13, "RPBE": -1.13}}]}]}, "competing_reactions": {"fastest_steps_of_each_reactant_and_ligand": {"TiF4*": [{"step": "TiF4* → TiF3* + F*", "values": "as above"}, {"step": "TiF4* + Si* → TiF3* + SiF*", "rev-vdW-DF2": [0.02, 0.97, 2.8, 4.6, 5.8], "r²SCAN+rVV10": [-0.05, 1.1, 1.3, 3.4, 4.8], "optB88-vdW": [0.04, 0.97, 2.8, 4.6, 5.8], "RPBE": [-0.05, 0.96, 2.9, 4.6, 5.9], "bonds_at_the_saddle": "Ti–F 3.51 Å, F–Si 2.34 Å", "log10_prefactor": 13.1}, {"step": "TiF4* + H* → TiF3* + HF*", "note": "Its top is the highest of several saddles.", "rev-vdW-DF2": [0.57, 1.2, 0.5, 2.9, 4.6], "r²SCAN+rVV10": [0.56, 0.0, 2.5, 4.3], "optB88-vdW": [0.64, 1.25, -0.1, 2.4, 4.2], "RPBE": [0.45, 0.98, 2.8, 4.8, 6.2], "bonds_at_the_saddle": "Ti–F 3.39 Å, F–H 0.94 Å", "log10_prefactor": 13.4}, {"step": "TiF4* → TiF4(g)", "rev-vdW-DF2": [2.57, 2.57, -10.0, -5.4, -2.2], "r²SCAN+rVV10": [2.91, 2.91, -13.7, -8.5, -4.8], "optB88-vdW": [2.68, 2.68, -11.2, -6.4, -3.1], "RPBE": [1.59, 1.59, 0.4, 3.1, 5.1], "log10_prefactor": 17.1}], "Si2Cl6*": [{"step": "Si2Cl6* → SiCl2SiCl3* + Cl*", "rev-vdW-DF2": [-2.63, 0.12, 11.2, 11.4, 11.6], "r²SCAN+rVV10": [-2.55, 0.19, 10.5, 10.8, 11.0], "optB88-vdW": [-2.6, 0.12, 11.2, 11.4, 11.6], "RPBE": [-2.32, 0.27, 9.6, 10.1, 10.5], "bonds_at_the_saddle": "Si–Cl 2.07 Å", "log10_prefactor": 12.5}, {"step": "Si2Cl6* → 2 SiCl3*", "values": "as above"}, {"step": "Si2Cl6* → Si2Cl6(g)", "rev-vdW-DF2": [1.16, 1.16, 5.4, 7.4, 8.7], "r²SCAN+rVV10": [1.21, 1.21, 4.9, 6.9, 8.3], "optB88-vdW": [1.3, 1.3, 4.0, 6.2, 7.7], "RPBE": [-0.22, 0.0, 13.0, 13.1, 13.1], "log10_prefactor": 17.6}], "H2*": [{"step": "H2* → H2(g)", "rev-vdW-DF2": [10.4, 10.9, 11.3], "r²SCAN+rVV10": [0.43, 0.43, 9.9, 10.5, 11.0], "optB88-vdW": [0.38, 0.38, 10.4, 11.0, 11.3], "RPBE": [0.17, 0.17, 12.7, 12.8, 12.9], "log10_prefactor": 14.3}, {"step": "H2* → 2 H*", "values": "as above"}, {"step": "H2* + F* → HF* + H*", "rev-vdW-DF2": [1.34, 1.51, -4.0, -1.3, 0.6], "r²SCAN+rVV10": [1.34, 1.52, -4.0, -1.3, 0.6], "optB88-vdW": [1.44, 1.63, -5.2, -2.2, -0.2], "RPBE": [1.35, 1.55, -4.3, -1.5, 0.4], "bonds_at_the_saddle": "H–H 1.53 Å, H–F 1.02 Å", "log10_prefactor": 12.1}]}, "the_precursor_alone": {"about": "One dose and purge of the precursor on the clean face at 400 °C, in rev-vdW-DF2's simulation.", "gases_given_off_less_taken_up_per_nm2": {"TiF4(g)": -4.8, "SiF2(g)": 2.4, "TiF3(g)": 0.71, "SiF4(g)": 0.0089}, "left_on_each_nm2": {"TiF3*": 4.1, "Si*": 2.8, "TiF2*": 0.083}, "doubt": "For its gases to leave at 400 °C, the model's crowding has to weaken their binding: TiF3's by at least 1.4 eV. On a real face they may stay, or react in another way.", "one_of_its_routes": "1/2 TiSi2(s) + TiF4(g) → 1/2 TiSi(s) + TiF3* + 1/2 SiF2(g)", "steps": [{"step": "TiF4(g) → TiF4*", "values": "as above"}, {"step": "TiF4* → TiF3* + F*", "values": "as above"}, {"step": "TiSi2(s) → TiSi(s) + Si*", "times": "1/2", "reaction_energy_eV": {"rev-vdW-DF2": -0.51, "r²SCAN+rVV10": -0.6, "optB88-vdW": -0.61, "RPBE": -0.53}}, {"step": "Si* + F* → SiF*", "times": "1/2", "rev-vdW-DF2": [0.88, 0.99, 1.7, 3.5, 4.8], "r²SCAN+rVV10": [0.81, 0.97, 1.9, 3.7, 5.0], "optB88-vdW": [0.91, 1.02, 1.4, 3.3, 4.6], "RPBE": [0.87, 0.99, 1.7, 3.5, 4.8], "bonds_at_the_saddle": "F–Si 1.67 Å", "log10_prefactor": 12.2}, {"step": "SiF* + F* → SiF2*", "times": "1/2", "rev-vdW-DF2": [0.36, 0.4, 8.0, 8.8, 9.3], "r²SCAN+rVV10": [0.29, 0.38, 8.3, 9.0, 9.5], "optB88-vdW": [0.37, 0.42, 7.8, 8.6, 9.2], "RPBE": [0.43, 0.47, 7.3, 8.1, 8.8], "bonds_at_the_saddle": "F–Si 2.11 Å", "log10_prefactor": 12.3}, {"step": "SiF2* → SiF2(g)", "times": "1/2", "rev-vdW-DF2": [2.49, 2.49, -8.6, -4.1, -1.0], "r²SCAN+rVV10": [2.98, 2.98, -13.8, -8.4, -4.7], "optB88-vdW": [2.43, 2.43, -7.9, -3.6, -0.6], "RPBE": [1.97, 1.97, -3.0, 0.5, 2.9], "log10_prefactor": 17.8}]}, "by_thermodynamics": {"about": "Each reactant's most favourable overall reaction by itself or with the film, whatever its rate, among the calculated solids and this network's gases, by rev-vdW-DF2's free energy at 300 °C.", "TiF4": {"reaction": "2 TiSi2(s) + TiF4(g) → 3 TiSi(s) + SiF4(g)", "electronic energy, and free energy at 200, 300 and 400 °C with each gas at 1 bar, in eV": {"rev-vdW-DF2": [-0.56, -0.35, -0.31, -0.28], "r²SCAN+rVV10": [-1.02, -0.81, -0.77, -0.74], "optB88-vdW": [-0.76, -0.55, -0.51, -0.48], "RPBE": [-0.28, -0.07, -0.03, 0.01]}, "agreement": "The functionals agree on the sign at 300 °C, where they differ by up to 0.74 eV, or 183% of its mean size."}, "Si2Cl6": {"reaction": "3/2 TiSi2(s) + Si2Cl6(g) → 5 Si(s) + 3/2 TiCl4(g)", "electronic energy, and free energy at 200, 300 and 400 °C with each gas at 1 bar, in eV": {"rev-vdW-DF2": [-0.51, -0.89, -0.96, -1.03], "r²SCAN+rVV10": [-0.49, -0.87, -0.95, -1.02], "optB88-vdW": [-1.12, -1.5, -1.57, -1.64], "RPBE": [-0.65, -1.03, -1.1, -1.17]}, "agreement": "The functionals agree on the sign at 300 °C, where they differ by up to 0.62 eV, or 54% of its mean size."}, "H2": "none"}, "decomposition_in_the_gas": {"method": "Single points in Gaussian bases in our DFT code, on PBE0-D3(BJ) structures, for the single steps that a search with the learned potential OrbMol-v2 found likeliest. Saddles have transition-state theory's rates, and bonds that break without one a ceiling, from rejoining at every collision. The rates are for 10 Pa of the vapour in 100 Pa of N2, and are forward ones alone, so less is lost where the products rejoin. Surfaces, chains and routes of several steps aren't counted, and can be far faster. Against 5 measured rates of silanes' and aluminium alkyls' eliminations at high pressure, the rates were off by a mean factor of 18.1 in ωB97M-V, 19.8 in PBE0-D3(BJ) and 86.0 in r²SCAN-D4. As free-energy barriers, in ωB97M-V, 8 differences between them of over 0.2 eV (0.68 on average) were 29% off, and 100% had the right sign. So ωB97M-V missed our pass mark (tenfold, with differences under 50% off and 85% right in sign). No transition metal's rate was checked, nor the slowing at low pressure. These rates aren't in the simulation.", "TiF4": {"fastest_at_400_°C": "TiF4 → TiF3 + F", "log10 of a ceiling on the calculated channels' forward rate per second at 200, 300 and 400 °C": {"ωB97M-V": [-42.3, -32.2, -25.2], "PBE0-D3(BJ)": [-42.5, -32.3, -25.3], "r²SCAN-D4": [-46.8, -35.9, -28.3], "ωB97M(2)": [-43.5, -33.2, -26.0], "CCSD(T)": [-43.4, -33.1, -26.0]}}, "Si2Cl6": {"fastest_at_400_°C": "Si2Cl6 → SiCl4 + SiCl2", "log10 of the calculated channels' forward rate per second at 200, 300 and 400 °C": {"ωB97M-V": [-7.2, -3.5, -1.0], "PBE0-D3(BJ)": [-7.7, -3.9, -1.3], "r²SCAN-D4": [-7.7, -4.0, -1.3], "ωB97M(2)": [-8.3, -4.4, -1.7], "CCSD(T)": [-8.8, -4.8, -2.1]}}, "H2": {"fastest_at_400_°C": "H2 → 2 H", "log10 of a ceiling on the calculated channels' forward rate per second at 200, 300 and 400 °C": {"ωB97M-V": [-39.8, -31.6, -25.8], "PBE0-D3(BJ)": [-38.0, -30.1, -24.5], "r²SCAN-D4": [-39.4, -31.3, -25.6], "ωB97M(2)": [-39.8, -31.6, -25.8], "CCSD(T)": [-40.2, -31.9, -26.1]}}}}, "simulated_growth": {"about": "Simulated every 25 °C. Growth is the metal's atoms a nm² in the last cycle, and counts from 0.15. It's unlimited, as in chemical vapour deposition, if it's over 30 or if a dose of the precursor by itself still deposits over a quarter as much after 200 to 1,900 s of it, on the shared steps, which lack any traps or routes that this cycle's add. That deposit may then still be changing, by tenfold or more. What one reactant deposits otherwise is named at about that share, and etching is a net loss of the metal. Such rates assume an endless supply of gas. Self-limited growth needn't be saturated, since the cycle may clear the residues that stop a reactant by itself. A window is where growth is self-limited, the metal's share of the deposit is within 9 at.% of the film's, the precursor doesn't go on depositing with its residues, and no foreign solid is named. One is named only if it's favoured at the end of every dose (in unlimited growth, of the precursor's), among the elements and the incomplete set of compounds, nearly all binary, that were calculated. The face also has to hold over one atom a nm² of each of its foreign elements, even if only in whole ligands, so a solid may be favoured within a window too. Of several, the one that gains most for each of its atoms is named, though another may be more stable. All four functionals put every checked deposition from a halide, a carbonyl or RuO4 too far uphill, by about half of its enthalpy's mean size, so a lack of growth, or etching, may be false even where they agree.", "doubt": "TiF3 leaves as fast as its vapour pressure in the model allows at 275 °C in rev-vdW-DF2; 375 to 400 °C in r²SCAN+rVV10; 325 °C in optB88-vdW. That rate is an upper bound, and the pressure can be several powers of ten off, so any etching, onset or end of growth there is unsure.", "rev-vdW-DF2": {"outcomes": {"50 to 425 °C": "no growth of TiSi2", "450 to 550 °C": "etching", "575 to 650 °C": "etching; a dose converts or removes nearly all of the main solid within reach, so the amounts may depend on that assumed depth"}, "°C": [100, 150, 200, 250, 300, 350, 400], "Ti in a cycle": [0, 0, 0, 0, 0, 0, -0.056], "Si in a cycle": [0, 0, 0.0062, 0, -0.028, -0.015, -0.11], "Ti from the precursor alone": [0, 0, 0, 0, 0, -0.0076, -0.11], "still_changing_in_the_last_cycle": "225 and 325 °C", "where_the_film_loses_almost_only_Si,_which_can't_last": "300 and 350 °C", "at_400_°C_where_the_cycles_give_no_growth": {"left_on_each_nm2": {"TiF3*": 3.8, "SiCl2SiCl3*": 2.2, "TiF2*": 0.36}}}, "r²SCAN+rVV10": {"outcomes": {"50 to 450 °C": "no growth of TiSi2", "475 to 550 °C": "etching", "575 to 650 °C": "etching; a dose converts or removes nearly all of the main solid within reach, so the amounts may depend on that assumed depth"}, "°C": [100, 150, 200, 250, 300, 350, 400], "Ti in a cycle": [0, 0, 0, 0, 0, 0, -0.0099], "Si in a cycle": [0, 0, 0, 0.0061, 0, 0, -0.037], "Ti from the precursor alone": [0, 0, 0, 0, 0, 0, -0.046], "still_changing_in_the_last_cycle": "375 to 400 and 450 °C", "at_400_°C_where_the_cycles_give_no_growth": {"left_on_each_nm2": {"TiF3*": 4.1, "SiCl2SiCl3*": 2.2, "TiF2*": 0.087}}}, "optB88-vdW": {"outcomes": {"50 to 400 °C": "no growth of TiSi2", "425 to 525 °C": "etching", "550 to 650 °C": "etching; a dose converts or removes nearly all of the main solid within reach, so the amounts may depend on that assumed depth"}, "°C": [100, 150, 200, 250, 300, 350, 400], "Ti in a cycle": [0, 0, 0, 0, 0, -0.013, -0.092], "Si in a cycle": [0, 0, 0, 0.012, 0, -0.026, -0.18], "Ti from the precursor alone": [0, 0, 0, 0, 0, -0.026, -0.14], "still_changing_in_the_last_cycle": "350 °C", "at_400_°C_where_the_cycles_give_no_growth": {"left_on_each_nm2": {"TiF3*": 3.7, "SiCl2SiCl3*": 2.1, "TiF2*": 0.44, "TiCl2*": 0.16}}}, "RPBE": {"outcomes": {"50 to 375 °C": "no growth of TiSi2", "400 to 450 °C": "etching", "475 to 650 °C": "etching; a dose converts or removes nearly all of the main solid within reach, so the amounts may depend on that assumed depth"}, "°C": [100, 150, 200, 250, 300, 350, 400], "Ti in a cycle": [0, 0, 0, 0, 0, -0.045, -0.24], "Si in a cycle": [0, 0, 0, -0.018, -0.021, -0.09, -0.48], "Ti from the precursor alone": [0, 0, 0, 0, -0.011, -0.092, "etches all within reach"], "where_the_film_loses_almost_only_Si,_which_can't_last": "225 to 275 °C", "at_375_°C_where_the_cycles_give_no_growth": {"left_on_each_nm2": {"Si*": 2.4, "TiF2*": 1.4, "TiF3*": 1.0, "F*": 0.21}}}, "rev-vdW-DF2, if every adsorbate crowds every other": {"50 to 500 °C": "no growth of TiSi2", "525 to 575 °C": "etching", "600 to 650 °C": "etching; a dose converts or removes nearly all of the main solid within reach, so the amounts may depend on that assumed depth"}, "rev-vdW-DF2, if a metal atom can join or leave the film with one halogen, as at a kink": {"50 to 400 °C": "no growth of TiSi2", "425 to 500 °C": "etching", "525 to 650 °C": "etching; a dose converts or removes nearly all of the main solid within reach, so the amounts may depend on that assumed depth"}}, "one_simulated_cycle": {"about": "Cycle 100 of rev-vdW-DF2's simulation at 400 °C, on each nm². Only the largest amounts are given.", "doses": [{"dose": "TiF4", "gases_given_off_less_taken_up": {"TiF3(g)": 0.52, "TiF4(g)": -0.49, "SiF2(g)": 0.11}, "left_after_its_purge": {"TiF3*": 4.0, "SiCl2SiCl3*": 2.2, "TiF2*": 0.13}, "change_in_solids": {"TiSi(s)": -0.16, "TiSi2(s)": -0.057, "Ti5Si4(s)": 0.041}}, {"dose": "Si2Cl6", "gases_given_off_less_taken_up": {"TiF4(g)": 0.021}, "left_after_its_purge": {"TiF3*": 3.9, "SiCl2SiCl3*": 2.2, "TiF2*": 0.23}, "change_in_solids": {"TiSi(s)": 0.1, "Ti5Si4(s)": -0.025}}, {"dose": "H2", "gases_given_off_less_taken_up": {"HF(g)": 0.068, "H2(g)": -0.034, "TiF4(g)": 0.01}, "left_after_its_purge": {"TiF3*": 3.8, "SiCl2SiCl3*": 2.2, "TiF2*": 0.36}, "change_in_solids": {"TiSi(s)": 0.061}}]}, "simulated_window_up_to_400_°C": {"rev-vdW-DF2": "none", "r²SCAN+rVV10": "none", "optB88-vdW": "none", "RPBE": "none", "agreement": "No functional has one.", "rev-vdW-DF2, if every adsorbate crowds every other": "none", "rev-vdW-DF2, if the steps whose tops weren't found have no barrier": "none", "rev-vdW-DF2, if a metal atom can join or leave the film with one halogen, as at a kink": "none"}}